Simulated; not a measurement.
{"formula": "Ni2Co3Te3O16", "space_group": "Cm", "property": "electric field gradients and quadrupole couplings", "method": {"name": "r²SCAN+U (U = 2.4 eV on Ni and 2.3 eV on Co)", "program": "our DFT code", "known_error": "In our tests on 74 crystals, none a known magnet or with a U, 83 quadrupole couplings lay typically 10% from the measured ones, but small ones can be far off, and in four salts with nearly degenerate d orbitals Fe's Mössbauer splittings were mostly 1.6 to 3 times too large."}, "notes": ["The gradients are for atoms at rest. Vzz is the tensor's principal value of largest size. A coupling is the size of eQVzz/h, for the isotope's tabulated quadrupole moment Q (Stone, IAEA, INDC(NDS)-0833, 2021). A site's number counts its element's sites in the structure's order.", "Spin–orbit coupling is left out, which can move the gradients at and beside Te. In our tests it moved some heavy elements' by next to nothing, and Bi's in Bi₂Se₃ by over half.", "The gradients are those of the magnetic state, whose order, uneven filling of the orbitals or slight distortion can give a site a gradient or an asymmetry that the structure's symmetry forbids. Where it makes a site's atoms differ, the largest is given. An NQR line leaves out the hyperfine field of that order, which would split it.", "The remaining notes are on the crystal's structure and ground state.", "In our tests on oxides, the gap in r²SCAN with a U missed measured ones by 0.5 eV on average, and was about as often too wide as too narrow.", "r²SCAN+U can choose the wrong magnetic order, or give one to a crystal that really has none."], "caution": "Some of these results are doubtful; see the notes after them.", "values": {"sites": {"Ni1": {"Vzz_1e21_V_per_m2": 2.01, "asymmetry": 0.36, "isotope": "61Ni", "quadrupole_coupling_size_MHz": 7.88, "highest_NQR_line_MHz": 4.03}, "Ni2": {"Vzz_1e21_V_per_m2": 0.7, "asymmetry": 0.37, "isotope": "61Ni", "quadrupole_coupling_size_MHz": 2.73, "highest_NQR_line_MHz": 1.4}, "Co1": {"Vzz_1e21_V_per_m2": -13.4, "asymmetry": 0.27, "Vzz_axis": "towards a neighbouring O", "isotope": "59Co", "quadrupole_coupling_size_MHz": 136, "highest_NQR_line_MHz": 29.0}, "Co2": {"Vzz_1e21_V_per_m2": -9.3, "asymmetry": 0.7, "Vzz_axis": "towards a neighbouring O", "isotope": "59Co", "quadrupole_coupling_size_MHz": 94.5, "highest_NQR_line_MHz": 19.2}, "Te1": {"Vzz_1e21_V_per_m2": 11.6, "asymmetry": 0.49}, "Te2": {"Vzz_1e21_V_per_m2": -23.8, "asymmetry": 0.53}, "O1": {"Vzz_1e21_V_per_m2": -8.23, "asymmetry": 0.63, "isotope": "17O", "quadrupole_coupling_size_MHz": 5.09, "highest_NQR_line_MHz": 1.43}, "O2": {"Vzz_1e21_V_per_m2": -10.5, "asymmetry": 0.68, "isotope": "17O", "quadrupole_coupling_size_MHz": 6.5, "highest_NQR_line_MHz": 1.81}, "O3": {"Vzz_1e21_V_per_m2": -9.73, "asymmetry": 0.9, "isotope": "17O", "quadrupole_coupling_size_MHz": 6.02, "highest_NQR_line_MHz": 1.62}, "O4": {"Vzz_1e21_V_per_m2": -8.4, "asymmetry": 0.33, "isotope": "17O", "quadrupole_coupling_size_MHz": 5.2, "highest_NQR_line_MHz": 1.53}, "O5": {"Vzz_1e21_V_per_m2": -7.79, "asymmetry": 0.73, "isotope": "17O", "quadrupole_coupling_size_MHz": 4.82, "highest_NQR_line_MHz": 1.34}, "O6": {"Vzz_1e21_V_per_m2": -9.93, "asymmetry": 0.86, "isotope": "17O", "quadrupole_coupling_size_MHz": 6.15, "highest_NQR_line_MHz": 1.66}, "O7": {"Vzz_1e21_V_per_m2": -13.6, "asymmetry": 0.5, "isotope": "17O", "quadrupole_coupling_size_MHz": 8.39, "highest_NQR_line_MHz": 2.41}, "O8": {"Vzz_1e21_V_per_m2": -7.13, "asymmetry": 0.68, "isotope": "17O", "quadrupole_coupling_size_MHz": 4.41, "highest_NQR_line_MHz": 1.23}, "O9": {"Vzz_1e21_V_per_m2": 13.5, "asymmetry": 0.62, "isotope": "17O", "quadrupole_coupling_size_MHz": 8.34, "highest_NQR_line_MHz": 2.35}, "O10": {"Vzz_1e21_V_per_m2": -12.8, "asymmetry": 0.55, "isotope": "17O", "quadrupole_coupling_size_MHz": 7.91, "highest_NQR_line_MHz": 2.25}, "O11": {"Vzz_1e21_V_per_m2": 12.9, "asymmetry": 0.37, "isotope": "17O", "quadrupole_coupling_size_MHz": 7.97, "highest_NQR_line_MHz": 2.33}, "O12": {"Vzz_1e21_V_per_m2": -10.3, "asymmetry": 0.73, "isotope": "17O", "quadrupole_coupling_size_MHz": 6.35, "highest_NQR_line_MHz": 1.75}}}, "structure": {"cell": {"a": 10.228, "b": 5.91, "c": 9.033, "beta": 90.56}, "sites": [["Ni", "2a", 0, 0, 0], ["Ni", "2a", 0.323, 0, 0.5148], ["Co", "2a", 0.4827, 0, 0.227], ["Co", "4b", 0.065, 0.2487, 0.7269], ["Te", "2a", 0.8153, 0, 0.7287], ["Te", "4b", 0.2332, 0.2489, 0.2321], ["O", "2a", 0.1289, 0, 0.8317], ["O", "2a", 0.1639, 0, 0.3572], ["O", "2a", 0.3037, 0, 0.1091], ["O", "2a", 0.4927, 0, 0.6306], ["O", "2a", 0.6487, 0, 0.8363], ["O", "2a", 0.6591, 0, 0.3463], ["O", "2a", 0.8134, 0, 0.1174], ["O", "2a", 0.9818, 0, 0.6167], ["O", "4b", 0.0784, 0.2531, 0.1202], ["O", "4b", 0.2268, 0.2594, 0.6227], ["O", "4b", 0.3825, 0.2302, 0.3533], ["O", "4b", 0.4145, 0.2774, 0.8463]], "relaxed_in": "r²SCAN+U (U = 2.4 eV on Ni and 2.3 eV on Co)", "starting_structure": "a calculated one from the Alexandria database"}, "ground_state": {"method": "r²SCAN+U", "program": "our DFT code", "energy_above_hull_meV_per_atom": 160, "magnetic_order": "ferrimagnetic"}, "notes_on_the_results": {"notes": ["By Löwdin's projections, Co1's d orbitals hold 7.26 electrons, and dxy + dx²−y² − (dxz + dyz)/2 − dz² is −0.58, with z along the axis of Vzz; Co2's d orbitals hold 7.11 electrons, and dxy + dx²−y² − (dxz + dyz)/2 − dz² is −0.45, with z along the axis of Vzz. These counts move charge from anions to cations, so they compare only between sites with like neighbours, and to about 0.03 electron. A positive imbalance makes Vzz more positive, but uneven p orbitals, which aren't counted, often outweigh it.", "The gradient at Ni1 and Ni2 is less sure than the known error says. In our repeats of gradients over 0.3 × 10²¹ V/m² that passed our other checks, our DFT code's and VASP's sizes differed by over a quarter at 17 of 48 sites of Ni and 12 of 44 of Ir, against 4% of all others.", "Where the asymmetry is near 1, Vzz's sign and axis say little.", "The remaining notes are on the crystal's structure and ground state.", "The crystal's relaxation began in space group P1 with 24 atoms in the primitive cell, and ended within 0.03 Å of the higher symmetry of space group Cm.", "In rougher runs, whose k-points may differ, another magnetic order lies only 2.1 meV per Ni or Co atom above the one that is given, and has a gap in r²SCAN+U that is about 0.3 eV wider.", "The electrons with a U may settle in several states, and this is the lowest that a search found in this cell."]}, "run_times": {"this_property": ["Our DFT code, r²SCAN+U single point with electric field gradients (24 atoms, 128 k-points, spin-polarised): 1.8 min on 16 vCPUs (AMD EPYC).", "Our DFT code, r²SCAN+U single point (24 atoms, 128 k-points, spin-polarised): 1.9 min on 16 vCPUs (AMD EPYC).", "Together these used 58 vCPU-minutes."]}}